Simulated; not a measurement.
{"title": "The resistivity that Al2Sc's own point defects add", "method": "Plane-wave PAW DFT, at 570 eV with a Fermi–Dirac smearing of 0.1 eV. In a small cell of 96 sites, r²SCAN relaxed each defect from one or more shaken starts with no symmetry, and the lowest end was searched for lower electronic and magnetic states in each functional but LAK, which is run without spin, and only where r²SCAN finds no moment. A moment that gains under 0.01 eV is dropped. That form, and up to two within 0.2 eV of it, were then relaxed with their symmetry held in a large cell of 192 sites at the crystal's own lattice, which chose between them. The resistivity is that of a lone defect in the infinite metal, to all orders in the large cell's self-consistent potential (on 3×3×3 k-points), and is averaged over its equivalent sites and orientations. One at.% is one defect for each 100 of the crystal's atoms. For each self-interstitial (Al and Sc), one further start was the lowest form of our separate search, in which a learned potential proposed forms and DFT relaxed them. Its end was ranked in the large cell too, and is taken if it's lower by about 0.02 eV or more. PBEsol, RPBE and LAK take the same structure, scaled to their own volume of the crystal. It's the cold, dilute limit, with no phonons, clusters or Kondo effect, and with no spin–orbit coupling unless that is named.", "our tests": "In our r²SCAN tests on about ten symmetric defects in six good metals, a denser mesh or a smearing of 0.04 eV changed the resistivity by at most 2%, and a cell of half the size by at most 4% (or 5% for one very weak scatterer). On 28 impurities' places, about twice as many fresh starts of the same kinds found nothing lower by more than about 0.01 eV, but other kinds of start often did. The functionals' spread is no bound on the error.", "lab check": "This method passed its lab check on elemental metals. The main method differed from the measured residual resistivities of 67 solutes and vacancies, in 12 elemental metals, by 30% on average, where our limit for passing is 35%. The 6 vacancies were off by a factor of 1.6 on average (5 too high), and the 12 solutes in cobalt by a factor of 1.6 on average (11 too low). The worst was a magnetic solute, too low by a factor of 4.9 in r²SCAN, but within a quarter in three other functionals. The main method differed from 6 less certain values, among them Ru's only two, by a factor of 2.3 on average. We found no measurement for Rh, Ir or a compound.", "host": {"formula": "Al2Sc", "structure": "C15", "space group": "Fd-3m (227)", "a, b and c in r²SCAN, Å": [7.557, 7.557, 7.557]}, "defects": [{"defect": "Sc as an extra atom that has pushed Al off its site", "the added resistivity in the dilute limit, in µΩ·cm per at.%, as a mean over directions": {"r²SCAN": 47.1, "PBEsol": 49.6, "RPBE": 47.6, "LAK": 46.2}, "the methods' range, as % of their mean": 7, "that resistivity from the small cell, in r²SCAN": {"relaxed": 47.9}, "the relaxed defect, in r²SCAN": {"nearest atoms' distances from it, Å (and those of their sites in the perfect crystal)": ["2 Al at 2.76 (2.63)", "2 Al at 2.76 (2.73)", "1 Al at 2.83 (2.83)", "1 Al at 2.86 (2.52)", "1 Al at 2.90 (0.24)", "2 Sc at 3.04 (3.02)", "2 Sc at 3.28 (3.26)", "1 Sc at 3.30 (2.91)", "1 Sc at 3.37 (3.36)"], "largest move of a host atom, Å": 3.14, "swelling of the crystal at a fixed number of sites, Å³, from the stress": 35.6}, "search": {"starts": 6, "of which ended in this form": 1, "next lowest ends, in r²SCAN": [{"eV higher, in the large cell": 0.63, "nearest atoms": {"Sc": 2, "Al": 4}, "shortest distance, Å": 2.37}, {"eV higher, in the large cell": 0.63, "nearest atoms": {"Sc": 2, "Al": 3}, "shortest distance, Å": 2.37}]}, "doubts": ["Some of these results are doubtful; see the notes after them."], "notes_on_the_results": {"doubts": ["A host atom has moved 3.14 Å from its site, so the method is less reliable for it."]}}, {"defect": "Al begun between the sites, with a host atom displaced", "the added resistivity in the dilute limit, in µΩ·cm per at.%, as a mean over directions": {"r²SCAN": 25.0, "PBEsol": 26.0, "RPBE": 25.1, "LAK": 24.7}, "the methods' range, as % of their mean": 5, "that resistivity from the small cell, in r²SCAN": {"relaxed": 25.9}, "the relaxed defect, in r²SCAN": {"nearest atoms' distances from it, Å (and those of their sites in the perfect crystal)": ["1 Sc at 2.39 (1.35)", "3 Al at 2.45 (2.07)"], "largest move of a host atom, Å": 1.04, "swelling of the crystal at a fixed number of sites, Å³, from the stress": 24.8}, "search": {"starts": 5, "of which ended in this form": 3, "next lowest ends, in r²SCAN": [{"eV higher, in the large cell": 0.24, "nearest atoms": {"Al": 5, "Sc": 2}, "shortest distance, Å": 2.31}]}, "doubts": ["Some of these results are doubtful; see the notes after them."], "notes_on_the_results": {"doubts": ["A host atom has moved 1.04 Å from its site, so the name says only how the defect began, and the method is less reliable for it."]}}, {"defect": "a vacancy on the Sc site", "the added resistivity in the dilute limit, in µΩ·cm per at.%, as a mean over directions": {"r²SCAN": 28.4, "PBEsol": 29.3, "RPBE": 28.7, "LAK": 28.5}, "the methods' range, as % of their mean": 3, "that resistivity from the small cell, in r²SCAN": {"relaxed": 27.9, "with the host's atoms left on their sites": 29.7}, "the relaxed defect, in r²SCAN": {"nearest atoms' distances from the empty site, Å (and those of their sites in the perfect crystal)": ["4 Sc at 3.16 (3.27)", "12 Al at 3.18 (3.13)"], "largest move of a host atom, Å": 0.11, "swelling of the crystal at a fixed number of sites, Å³, from the stress": -1.2}, "search": {"starts": 1}}, {"defect": "a vacancy on the Al site", "the added resistivity in the dilute limit, in µΩ·cm per at.%, as a mean over directions": {"r²SCAN": 24.2, "PBEsol": 24.8, "RPBE": 24.6, "LAK": 24.3}, "the methods' range, as % of their mean": 2, "that resistivity from the small cell, in r²SCAN": {"relaxed": 23.8, "with the host's atoms left on their sites": 25.1}, "the relaxed defect, in r²SCAN": {"nearest atoms' distances from the empty site, Å (and those of their sites in the perfect crystal)": ["6 Al at 2.56 (2.67)"], "largest move of a host atom, Å": 0.13, "swelling of the crystal at a fixed number of sites, Å³, from the stress": -4.5}, "search": {"starts": 1}}, {"defect": "Sc on the Al site", "the added resistivity in the dilute limit, in µΩ·cm per at.%, as a mean over directions": {"r²SCAN": 34.4, "PBEsol": 36.1, "RPBE": 34.5, "LAK": 33.7}, "the methods' range, as % of their mean": 7, "that resistivity from the small cell, in r²SCAN": {"relaxed": 34.4, "with the host's atoms left on their sites": 33.4}, "the relaxed defect, in r²SCAN": {"nearest atoms' distances from it, Å (and those of their sites in the perfect crystal)": ["6 Al at 2.72 (2.67)", "6 Sc at 3.19 (3.13)"], "largest move of a host atom, Å": 0.05, "swelling of the crystal at a fixed number of sites, Å³, from the stress": 12.7}, "search": {"starts": 1}}, {"defect": "Al on the Sc site", "the added resistivity in the dilute limit, in µΩ·cm per at.%, as a mean over directions": {"r²SCAN": 17.1, "PBEsol": 18.5, "RPBE": 18.2, "LAK": 16.9}, "the methods' range, as % of their mean": 9, "that resistivity from the small cell, in r²SCAN": {"relaxed": 17.6, "with the host's atoms left on their sites": 15.7}, "the relaxed defect, in r²SCAN": {"nearest atoms' distances from it, Å (and those of their sites in the perfect crystal)": ["12 Al at 3.16 (3.13)", "4 Sc at 3.18 (3.27)"], "largest move of a host atom, Å": 0.09, "swelling of the crystal at a fixed number of sites, Å³, from the stress": -3.6, "Bader charge, e": 0.0, "host atoms' median Bader charges, e": {"Sc": 1.36, "Al": -0.68}}, "search": {"starts": 1}}], "off its composition": {"about": "The host's chemical potentials are those of dilute vacancies and antisites (and of any self-interstitials that were calculated) at a low temperature. An excess is held by the commonest of them, as long as that has under 2% of its sites at 400 °C. Near that limit, or near a switch, several defects share it. In our tests the given value was then up to 45% off at that limit, and up to severalfold or more at a switch. No second phase is allowed for, so a real compound may not get that far off its composition.", "energies of formation at the exact composition, eV": {"Sc as an extra atom that has pushed Al off its site": {"r²SCAN": 4.74, "PBEsol": 4.35, "RPBE": 4.26}, "Al begun between the sites, with a host atom displaced": {"r²SCAN": 3.89, "PBEsol": 3.58, "RPBE": 3.51}, "a vacancy on the Sc site": {"r²SCAN": 2.0, "PBEsol": 2.11, "RPBE": 1.83}, "a vacancy on the Al site": {"r²SCAN": 1.6, "PBEsol": 1.5, "RPBE": 1.39}, "Sc on the Al site": {"r²SCAN": 1.59, "PBEsol": 1.43, "RPBE": 1.39}, "Al on the Sc site": {"r²SCAN": 1.59, "PBEsol": 1.43, "RPBE": 1.39}}, "an excess of Al": {"is held by": {"r²SCAN": "Al on the Sc site", "PBEsol": "Al on the Sc site", "RPBE": "Al on the Sc site"}, "added resistivity in the dilute limit, µΩ·cm for each at.% more Al": {"r²SCAN": 17.1, "PBEsol": 18.5, "RPBE": 18.2}}, "an excess of Sc": {"is held by": {"r²SCAN": "Sc on the Al site", "PBEsol": "Sc on the Al site", "RPBE": "Sc on the Al site"}, "added resistivity in the dilute limit, µΩ·cm for each at.% more Sc": {"r²SCAN": 34.4, "PBEsol": 36.1, "RPBE": 34.5}}}, "series": ["The resistivity of compounds for wiring that are off their composition", "The resistivity of self-interstitials in conductors for wiring", "The resistivity of vacancies in conductors for wiring", "The resistivity of antisites in conductors for wiring"], "structures, in r²SCAN": {"crystal": {"primitive vectors, Å": [[0.0, 3.7787, 3.7787], [3.7787, 0.0, 3.7787], [3.7787, 3.7787, 0.0]], "atoms, Å": ["Sc 3.7787 3.7787 3.7787", "Sc 5.668 5.668 5.668", "Al 0.9447 0.9447 0.9447", "Al 0.9447 2.834 2.834", "Al 2.834 0.9447 2.834", "Al 2.834 2.834 0.9447"], "supercell, in primitive vectors": [[-2, 2, -2], [2, -2, -2], [-2, -2, 2]]}, "Sc as an extra atom that has pushed Al off its site": {"place in the crystal, Å": [10.283, 0.766, 10.283], "nearest atoms, from there": ["Sc 0 0 0", "Al 2.146 -1.729 0.179", "Al 0.179 -1.729 2.146", "Al -1.788 2.102 0.134", "Al 0.134 2.102 -1.788", "Al 1.994 0.198 1.994", "Al -1.981 0.563 -1.981", "Al -1.59 -1.837 -1.59", "Sc 1.037 -0.825 -2.739", "Sc -2.739 -0.825 1.037", "Sc 2.965 1.121 -0.86", "Sc -0.86 1.121 2.965", "Sc -0.23 -3.288 -0.23", "Sc 1.067 3.009 1.067", "Al 2.133 -3.676 -1.805", "Al -1.805 -3.676 2.133", "Al 3.932 -1.739 -1.779", "Al -1.779 -1.739 3.932", "Al 1.996 2.087 -3.697", "Al -3.697 2.087 1.996", "Al -1.983 -1.551 -4.007", "Al -4.007 -1.551 -1.983", "Al 2.01 3.973 -1.804", "Al -1.804 3.973 2.01", "Al 2.012 2.062 3.905", "Al 3.905 2.062 2.012"]}, "Al begun between the sites, with a host atom displaced": {"place in the crystal, Å": [2.997, 2.997, 2.997], "nearest atoms, from there": ["Al 0 0 0", "Sc 1.381 1.381 1.381", "Al -2.398 -0.349 -0.349", "Al -0.349 -2.398 -0.349", "Al -0.349 -0.349 -2.398", "Sc 2.604 -1.062 -1.062", "Sc -1.062 2.604 -1.062", "Sc -1.062 -1.062 2.604", "Al -1.919 1.673 1.673", "Al 1.673 -1.919 1.673", "Al 1.673 1.673 -1.919", "Al -2.173 -2.173 -2.173", "Al -0.178 1.782 3.733", "Al -0.178 3.733 1.782", "Al 1.782 -0.178 3.733", "Al 3.733 -0.178 1.782", "Al 1.782 3.733 -0.178", "Al 3.733 1.782 -0.178", "Al -0.149 -3.936 1.744", "Al -0.149 1.744 -3.936", "Al -3.936 -0.149 1.744", "Al -3.936 1.744 -0.149", "Al 1.744 -0.149 -3.936", "Al 1.744 -3.936 -0.149", "Sc 0.763 -3.048 -3.048", "Sc -3.048 0.763 -3.048", "Sc -3.048 -3.048 0.763"]}, "a vacancy on the Sc site": {"place in the crystal, Å": [3.779, 3.779, 3.779], "nearest atoms, from there": ["Sc 1.823 -1.823 -1.823", "Sc -1.823 1.823 -1.823", "Sc -1.823 -1.823 1.823", "Sc 1.823 1.823 1.823", "Al -2.87 0.967 0.967", "Al -0.967 0.967 2.87", "Al -0.967 2.87 0.967", "Al 0.967 -2.87 0.967", "Al 0.967 -0.967 2.87", "Al 2.87 -0.967 0.967", "Al 0.967 0.967 -2.87", "Al 0.967 2.87 -0.967", "Al 2.87 0.967 -0.967", "Al -2.87 -0.967 -0.967", "Al -0.967 -2.87 -0.967", "Al -0.967 -0.967 -2.87"]}, "a vacancy on the Al site": {"place in the crystal, Å": [0.945, 0.945, 0.945], "nearest atoms, from there": ["Al 0.054 -1.809 -1.809", "Al -1.809 0.054 -1.809", "Al -1.809 -1.809 0.054", "Al -0.054 1.809 1.809", "Al 1.809 -0.054 1.809", "Al 1.809 1.809 -0.054", "Sc 0.969 0.969 -2.894", "Sc 0.969 -2.894 0.969", "Sc 2.894 -0.969 -0.969", "Sc -2.894 0.969 0.969", "Sc -0.969 2.894 -0.969", "Sc -0.969 -0.969 2.894", "Al 1.883 -1.9 3.771", "Al 1.883 3.771 -1.9", "Al -1.9 1.883 3.771", "Al 1.9 -3.771 -1.883", "Al 1.9 -1.883 -3.771", "Al -1.9 3.771 1.883", "Al -3.771 1.9 -1.883", "Al -1.883 1.9 -3.771", "Al -3.771 -1.883 1.9", "Al -1.883 -3.771 1.9", "Al 3.771 1.883 -1.9", "Al 3.771 -1.9 1.883"]}, "Sc on the Al site": {"place in the crystal, Å": [0.945, 0.945, 0.945], "nearest atoms, from there": ["Sc 0 0 0", "Al -0.008 -1.926 -1.926", "Al -1.926 -0.008 -1.926", "Al -1.926 -1.926 -0.008", "Al 0.008 1.926 1.926", "Al 1.926 0.008 1.926", "Al 1.926 1.926 0.008", "Sc 0.969 0.969 -2.877", "Sc 0.969 -2.877 0.969", "Sc 2.877 -0.969 -0.969", "Sc -2.877 0.969 0.969", "Sc -0.969 2.877 -0.969", "Sc -0.969 -0.969 2.877", "Al 1.909 -1.903 3.8", "Al 1.909 3.8 -1.903", "Al -1.903 1.909 3.8", "Al 1.903 -3.8 -1.909", "Al 1.903 -1.909 -3.8", "Al -1.903 3.8 1.909", "Al -3.8 1.903 -1.909", "Al -1.909 1.903 -3.8", "Al -3.8 -1.909 1.903", "Al -1.909 -3.8 1.903", "Al 3.8 1.909 -1.903", "Al 3.8 -1.903 1.909"]}, "Al on the Sc site": {"place in the crystal, Å": [3.779, 3.779, 3.779], "nearest atoms, from there": ["Al 0 0 0", "Al -2.854 0.96 0.96", "Al -0.96 0.96 2.854", "Al -0.96 2.854 0.96", "Al 0.96 -2.854 0.96", "Al 0.96 -0.96 2.854", "Al 2.854 -0.96 0.96", "Al 0.96 0.96 -2.854", "Al 0.96 2.854 -0.96", "Al 2.854 0.96 -0.96", "Al -2.854 -0.96 -0.96", "Al -0.96 -2.854 -0.96", "Al -0.96 -0.96 -2.854", "Sc 1.838 -1.838 -1.838", "Sc -1.838 1.838 -1.838", "Sc -1.838 -1.838 1.838", "Sc 1.838 1.838 1.838"]}}, "run_times": ["r²SCAN relaxation of the perfect crystal (6 atoms): 9 s on 8 vCPUs (AMD EPYC).", "r²SCAN relaxations from several starts, without symmetry, in the DFT code, 8 runs (95 to 97 atoms): 677 to 3,851 s each on 16 vCPUs (AMD EPYC, Intel Xeon).", "r²SCAN relaxation, 9 runs (191 to 193 atoms): 98 to 1,330 s each on 16 vCPUs (AMD EPYC, Intel Xeon).", "r²SCAN search for lower electronic states in the DFT code, 6 runs (95 to 97 atoms): 397 to 1,011 s each on 16 vCPUs (AMD EPYC, Intel Xeon).", "PBEsol stresses of the perfect crystal, for its volume, in the DFT code (6 atoms): 17 s on 8 vCPUs (AMD EPYC).", "PBEsol search for lower electronic states in the DFT code, 6 runs (95 to 97 atoms): 209 to 279 s each on 16 vCPUs (AMD EPYC).", "RPBE stresses of the perfect crystal, for its volume, in the DFT code (6 atoms): 19 s on 8 vCPUs (AMD EPYC).", "RPBE search for lower electronic states in the DFT code, 6 runs (95 to 97 atoms): 218 to 944 s each on 16 vCPUs (AMD EPYC, Intel Xeon).", "r²SCAN residual resistivity in the DFT code, 16 runs (95 to 193 atoms): 67 to 446 s each on 16 vCPUs (AMD EPYC, Intel Xeon).", "PBEsol residual resistivity in the DFT code, 6 runs (191 to 193 atoms): 178 to 431 s each on 16 vCPUs (AMD EPYC, Intel Xeon).", "RPBE residual resistivity in the DFT code, 6 runs (191 to 193 atoms): 184 to 444 s each on 16 vCPUs (AMD EPYC, Intel Xeon).", "LAK stresses of the perfect crystal, for its volume, in the DFT code (6 atoms): 20 s on 8 vCPUs (AMD EPYC).", "LAK residual resistivity in the DFT code, 6 runs (191 to 193 atoms): 176 to 663 s each on 16 vCPUs (AMD EPYC, Intel Xeon).", "r²SCAN single point on the perfect supercell in the DFT code, 2 runs (96 to 192 atoms): 17 to 24 s each on 16 vCPUs (AMD EPYC).", "PBEsol single point on the perfect supercell in the DFT code (192 atoms): 25 s on 16 vCPUs (Intel Xeon).", "RPBE single point on the perfect supercell in the DFT code (192 atoms): 22 s on 16 vCPUs (AMD EPYC).", "r²SCAN stresses of the perfect crystal, for its volume, in the DFT code (6 atoms): 17 s on 8 vCPUs (AMD EPYC)."]}